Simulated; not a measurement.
{"formula": "VHBrCl6", "space_group": "P1", "property": "relaxed structure and formation energy", "method": {"name": "r²SCAN+rVV10", "program": "dft", "known_error": "On molecular and organic crystals with hydrogen in our tests, none with a Hubbard U, it put 14 formation energies 0.1 eV per atom below their measured enthalpies, and made volumes 5% too small, on average. Its competing phases and elements may have used any of our builds. Put on one zero, their energies agreed within 0.13 meV per atom in nine of ten, but about one magnetic run in fifty ended in another state."}, "notes": ["The hull is built from a list of measured and predicted phases of these elements, in the same method. Most of those were relaxed by a learned potential and then loosely by DFT, which in a few left the potential's cell as it was.", "In our tests the cohesive energies of 22 transition metals missed by 0.4 eV per atom on average, and a compound carries its elements' errors in proportion.", "A label such as Cl1 counts that element's sites, in the structure's order.", "The formation energy is relative to bcc V, H₂ molecules, solid Br₂ and Cl₂ molecules.", "Our list of phases has no other structure of this formula, so none was compared.", "Its gap is called direct or indirect in the zone of the magnetic cell, which is twice as large as the crystal's primitive cell and folds its bands.", "Without a U, the gap in r²SCAN+rVV10 of a compound with moments on an open d shell can be several times too narrow.", "r²SCAN+rVV10 can choose the wrong magnetic order, or give one to a crystal that really has none."], "values": {"formation_energy_eV_per_atom": -0.938, "energy_above_hull_meV_per_atom": 54, "cohesive_energy_eV_per_atom": 2.78, "band_gap_eV": 0.71, "gap_is_direct": false, "least_direct_gap_eV": 0.75, "density_g_per_cm3": 2.5, "volume_Å3_per_atom": 25.43, "magnetic_order": "antiferromagnetic", "kind_of_order_is_decided_in_this_method": true, "net_moment_μB_per_formula_unit": 0.0, "dimensions_of_bonding": 1, "is_polar": true, "nearest_neighbours_Å": {"H–Cl": 1.3, "V–Cl": 2.11, "Br–Cl": 2.35}, "neighbours": {"V": "6 Cl (5 at 2.11 to 2.38 and 1 at 3.03 Å) [VCl₆ octahedron, uneven bonds, angles 76 to 104°]", "H": "1 Cl at 1.30 Å, facing 1 Cl at 2.28 Å (Cl–H···Cl 178°)", "Br": "2 Cl at 2.35 and 2.46 Å (169° apart)", "Cl1": "1 H at 2.28 Å (bonded to another atom), 1 V at 2.37 Å and 1 Br at 2.46 Å (V–Cl–Br 123°)", "Cl2": "1 Br at 2.35 Å and 1 V at 2.38 Å (Br–Cl–V 120°)", "Cl3, Cl5 and Cl6": "1 V at 2.11 to 2.19 Å", "Cl4": "1 H at 1.30 Å and 1 V at 3.03 Å"}, "lowest_mixture_of_other_formulas": [{"formula": "VCl5", "space_group": "P-1", "share_of_atoms": 0.667, "formation_energy_eV_per_atom": -1.276, "structure_is_from": "the Materials Project"}, {"formula": "HCl", "space_group": "Cmc2_1", "share_of_atoms": 0.222, "formation_energy_eV_per_atom": -0.632, "structure_is_from": "the Materials Project"}, {"formula": "Br2", "share_of_atoms": 0.111}], "energy_above_that_mixture_meV_per_atom": 54}, "structure": {"cell": {"a": 5.913, "b": 6.809, "c": 7.679, "alpha": 119.48, "beta": 101.05, "gamma": 109.42}, "sites": [["V", "1a", 0, 0, 0], ["H", "1a", 0.334, 0.559, 0.7246], ["Br", "1a", 0.0736, 0.7643, 0.3972], ["Cl", "1a", 0.0556, 0.7165, 0.6929], ["Cl", "1a", 0.1346, 0.7662, 0.1046], ["Cl", "1a", 0.3723, 0.3403, 0.172], ["Cl", "1a", 0.4989, 0.4781, 0.7502], ["Cl", "1a", 0.7558, 0.0491, 0.7881], ["Cl", "1a", 0.8236, 0.0904, 0.2349]], "relaxed_in": "r²SCAN+rVV10", "before_relaxation": {"source": "a calculated one from the Alexandria database", "space_group": "P1", "cell": {"a": 6.393, "b": 7.447, "c": 7.866, "alpha": 116.51, "beta": 97.01, "gamma": 108.68}, "sites": [["V", "1a", 0, 0, 0], ["H", "1a", 0.3013, 0.5543, 0.7291], ["Br", "1a", 0.0343, 0.7726, 0.4021], ["Cl", "1a", 0.055, 0.7508, 0.7154], ["Cl", "1a", 0.0636, 0.756, 0.0817], ["Cl", "1a", 0.3217, 0.281, 0.1396], ["Cl", "1a", 0.433, 0.4542, 0.7303], ["Cl", "1a", 0.7836, 0.0485, 0.8021], ["Cl", "1a", 0.8104, 0.0697, 0.2165]]}}, "notes_on_the_results": {"notes": ["DFT reaches this structure both by itself and after a learned potential has taken the relaxation's first steps. No distortion of lower symmetry was looked for, except any that an order of spins or orbitals brings, so the crystal may be unstable against one.", "The strongest bonds, judged by their lengths, form chains, and the shortest contact between those is H–Cl at 2.28 Å. Between atoms other than H it is Cl–Cl at 3.45 Å."]}, "run_times": {"relaxation_and_ground_state": ["The learned potential PET-OMat, first guess at the structure, which DFT may not use (9 atoms): 13 s on 4 vCPUs (AMD EPYC).", "r²SCAN+rVV10 single point, 3 runs (9 atoms): from 11 s (72 k-points, light settings) to 35 s (36 k-points, spin-polarised) on 4 vCPUs (Intel Xeon), summing to 75 s.", "r²SCAN+rVV10 single point, 19 runs (spin-polarised): from 4 s (9 atoms, 72 k-points, light settings) to 34 s (9 atoms, 256 k-points) on 16 vCPUs, summing to 4.4 min.", "r²SCAN+rVV10 relaxation, 8 runs (spin-polarised): from 8 s (9 atoms, 36 k-points, 2 steps) to 94 s (18 atoms, 105 k-points, 2 steps) on 16 vCPUs, summing to 5.5 min.", "r²SCAN+rVV10 single point with band energies, 2 runs (18 atoms, 105 k-points, spin-polarised): 87 s (bands at 82 k-points) and 1.8 min (bands at 171 k-points) on 16 vCPUs (Intel Xeon).", "Together these used 3.6 vCPU-hours."]}}